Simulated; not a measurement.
{"formula": "Na2UHf2Te6", "space_group": "C2/m", "property": "relaxed structure and formation energy", "method": {"name": "r²SCAN+rVV10", "program": "dft", "known_error": "On compounds of Pa to Cm in our tests, with or without rVV10, it missed over 50 measured formation enthalpies by 0.07 to 0.08 eV per atom and 147 volumes by 2.2% on average. Its competing phases and elements may have used any of our builds. Put on one zero, their energies agreed within 0.13 meV per atom in nine of ten, but about one magnetic run in fifty ended in another state."}, "notes": ["A learned potential took the relaxation's first steps, and DFT finished it. No distortion of lower symmetry was looked for, except any that an order of spins or orbitals brings, so the crystal may be unstable against one.", "The values with spin–orbit coupling rest on a further run, with no atom moved and the spins started along c. All the others leave it out. With Pa to Cm we haven't tested the coupling's effect on the formation energy against measurement, and it can differ much between functionals and between programs.", "The hull is built from a list of measured and predicted phases of these elements, in the same method. Most of those were relaxed by a learned potential and then loosely by DFT, which in a few left the potential's cell as it was.", "In our tests the cohesive energies of 22 transition metals missed by 0.4 eV per atom on average, and a compound carries its elements' errors in proportion.", "In our tests the cohesive energies of Th to Cm missed by up to 1 eV per atom.", "The states at the Fermi level are averaged over about 0.1 eV.", "A label such as Te1 counts that element's sites, in the structure's order.", "Our list of phases has no other structure of this formula, so none was compared.", "A partly filled 5f shell has several states in r²SCAN, and a calculation can end in one that is up to 0.1 eV per atom above the lowest, with another gap and another ranking of the magnetic orders. In our tests, r²SCAN's volumes for metals with moments on uranium ran from 4% too small to 7% too large.", "The moments on uranium are the spins alone, without the orbital moment, which opposes the spin and is usually as large or larger. The real moments on uranium, and their order, may be quite different, and in many such metals they vanish.", "Uranium has no stable isotope, so this crystal is radioactive.", "DFT can miss strong correlation in the 5f bands of uranium, so the real states at the Fermi level may be quite different.", "r²SCAN+rVV10 can give a metal moments that are too large, or that the real one lacks, and can choose the wrong order."], "caution": "Some of these results are doubtful; see the notes after them.", "structure": {"cell": {"a": 7.199, "b": 12.556, "c": 7.883, "beta": 107}, "sites": [["Na", "4g", 0, 0.1566, 0], ["U", "2c", 0, 0, 0.5], ["Hf", "4h", 0, 0.3323, 0.5], ["Te", "4i", 0.2862, 0, 0.2684], ["Te", "8j", 0.2523, 0.1763, 0.7322]], "relaxed_in": "r²SCAN+rVV10", "before_relaxation": {"source": "a calculated one from the Alexandria database", "space_group": "C2/m", "cell": {"a": 7.185, "b": 12.502, "c": 8.142, "beta": 106.59}, "sites": [["Na", "4g", 0, 0.1588, 0], ["U", "2c", 0, 0, 0.5], ["Hf", "4h", 0, 0.332, 0.5], ["Te", "4i", 0.2821, 0, 0.2753], ["Te", "8j", 0.2492, 0.1742, 0.7266]]}}, "values": {"formation_energy_eV_per_atom": -1.029, "energy_above_hull_meV_per_atom": 34, "cohesive_energy_eV_per_atom": 4.36, "band_gap_eV": 0.0, "states_at_fermi_level_per_eV_per_atom": 0.35, "unenhanced_sommerfeld_coefficient_mJ_per_K2_per_mol_of_atoms": 0.83, "density_g_per_cm3": 6.86, "volume_Å3_per_atom": 30.97, "magnetic_order": "ferromagnetic", "kind_of_order_is_decided_in_this_method": false, "net_moment_μB_per_formula_unit": 3.56, "formation_energy_with_spin_orbit_eV_per_atom": -1.015, "band_gap_with_spin_orbit_eV": 0.0, "states_at_fermi_level_with_spin_orbit_per_eV_per_atom": 0.35, "dimensions_of_bonding": 3, "is_polar": false, "nearest_neighbours_Å": {"Hf–Te": 2.91, "U–Te": 3.1, "Na–Te": 3.14}, "neighbours": {"Na": "6 Te (2 at 3.14 and 4 at 3.17 Å) [NaTe₆ octahedron, angles 80 to 103°]", "U": "6 Te (4 at 3.10 and 2 at 3.13 Å) [UTe₆ octahedron]", "Hf": "6 Te (4 at 2.91 and 2 at 2.92 Å) [HfTe₆ octahedron, angles 87 to 96°]", "Te1": "2 Hf at 2.91 Å, 1 U at 3.13 Å and 2 Na at 3.17 Å", "Te2": "2 Hf at 2.91 and 2.92 Å, 1 U at 3.10 Å and 2 Na at 3.14 and 3.17 Å"}, "shortest_distances_of_other_pairs_Å": {"Na–Na": 3.93}, "lowest_mixture_of_other_formulas": [{"formula": "NaHf2Te4", "space_group": "P2/m", "share_of_atoms": 0.636, "formation_energy_eV_per_atom": -1.009, "structure_is_from": "Alexandria"}, {"formula": "NaUTe2", "space_group": "R-3m", "share_of_atoms": 0.364, "formation_energy_eV_per_atom": -1.156, "structure_is_from": "Alexandria"}], "energy_above_that_mixture_meV_per_atom": 34}, "notes_on_the_results": {"notes": ["Through its 6 Te, Na shares edges with 3 Na, 2 U and 4 Hf, and corners with 2 U and 4 Hf. Through its 6 Te, U shares edges with 4 Na and 6 Hf, and corners with 4 Na. Through its 6 Te, Hf shares edges with 4 Na, 3 U and 3 Hf, and corners with 4 Na.", "The formation energy is relative to bcc Na, α-U, hcp Hf and trigonal Te.", "The magnetic order is undecided, since the lowest states are too close to rank with confidence."]}, "run_times": {"relaxation_and_ground_state": ["The learned potential PET-OMat, first guess at the structure, which DFT may not use (11 atoms): 10 s on 4 vCPUs (AMD EPYC).", "r²SCAN+rVV10 single point (11 atoms, 30 k-points, spin-polarised): 3.0 min on 4 vCPUs (Intel Xeon).", "r²SCAN+rVV10 single point, 9 runs (spin-polarised): from 17 s (11 atoms, 96 k-points, light settings) to 9.4 min (22 atoms, 147 k-points) on 16 vCPUs, summing to 21 min.", "r²SCAN+rVV10 relaxation (11 atoms, 108 k-points, spin-polarised, 7 steps): 5.0 min on 16 vCPUs (Intel Xeon).", "r²SCAN+rVV10 single point, 3 runs (light settings): from 7 s (11 atoms, 100 k-points) to 58 s (22 atoms, 64 k-points, spin-polarised) on 16 vCPUs (Intel Xeon), summing to 2.0 min.", "r²SCAN+rVV10 single point with band energies, 2 runs (11 atoms, 294 k-points, spin-polarised): 98 s (bands at 39 k-points) and 1.9 min (bands at 215 k-points) on 16 vCPUs (AMD EPYC).", "r²SCAN+rVV10 single point with density of states (11 atoms, 4×4×4 k-mesh, 8×8×8 k-mesh for the density of states, spin-polarised): 2.2 min on 16 vCPUs (Intel Xeon).", "r²SCAN+rVV10+SOC single point with density of states (11 atoms, 4×4×4 k-mesh, 8×8×8 k-mesh for the density of states): 9.4 min on 16 vCPUs (Intel Xeon).", "Together these used 12 vCPU-hours."]}}